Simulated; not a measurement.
{"formula": "Sb2Se3", "space_group": "R-3m", "property": "refractive index and optical absorption", "method": {"name": "r²SCAN with spin–orbit coupling, by independent particles, with the shift that would give HSE06's gap without the coupling, and without excitons, local fields or phonons", "program": "dft"}, "notes": ["Optical spectrum by independent particles, in the DFT code with r²SCAN and spin–orbit coupling, on the structure that r²SCAN+rVV10 relaxed, without excitons, local fields or phonons. Each transition is smeared by 0.1 eV, which limits how well an onset is placed.", "The remaining notes are on the crystal's structure and ground state.", "With spin–orbit coupling a gap in r²SCAN+rVV10 is usually too narrow, so it needn't be nearer the real one than the gap without."], "caution": "Some of these results are doubtful; see the notes after them.", "structure": {"cell": {"a": 4.03, "c": 28.992}, "sites": [["Sb", "6c", 0, 0, 0.3981], ["Se", "3a", 0, 0, 0], ["Se", "6c", 0, 0, 0.2153]], "relaxed_in": "r²SCAN+rVV10", "starting_structure": "a calculated one from the Open Quantum Materials Database"}, "values": {"refractive_index_at_589_nm": null, "onset_of_direct_absorption_at_1_per_μm_eV": null}, "ground_state": {"method": "r²SCAN+rVV10", "program": "dft", "energy_above_hull_meV_per_atom": 17, "magnetic_order": "none"}, "notes_on_the_results": {"notes": ["Since the unshifted direct gap with the coupling is so narrow, none of the figures in these notes is given as a value.", "Every transition is moved up by 0.15 eV, which without the coupling would make the least direct gap 0.32 eV, as in HSE06. The coupling narrows r²SCAN's least direct gap by 0.12 eV, to 0.05 eV, which the shift makes 0.20 eV. It narrows r²SCAN's band gap by 0.12 eV, and the same change turns the 0.32 eV in HSE06 into 0.20 eV.", "Averaged over polarisations, absorption reaches 1 per μm (10⁴ cm⁻¹) at 0.59 eV, which is 0.39 eV above the band gap of 0.20 eV, and 10 per μm at 1.18 eV. At 589 nm (2.10 eV) it is 66 per μm. Direct absorption that is under 1 per μm, but can still matter in a thick piece, begins at the least direct gap of 0.20 eV.", "Some polarisation reaches 1 per μm at 0.56 eV, and at 0.64 eV all of them do, a spread of 0.08 eV. By axis, it is first reached at 0.56 eV across c and 0.64 eV along c.", "Up to 7 eV, the mean ε₂ has peaks of 38 at 2.7 eV and 3.1 at 6.7 eV.", "With the ions held, the mean permittivity is 27.38 in the static limit, for a long-wave index of 5.23 and a birefringence of 0.340. At 589 nm the mean refractive index is 5.31 (5.37 across c and 5.48 along c), with a birefringence of 0.108. That photon's energy lies above the direct gap, so the index there is the real part of a complex one, and can change fast with the wavelength. The mean index doesn't rise from 656 nm to 486, where it is 5.83 and 5.09, so it has no Abbe number.", "Sunlight (AM1.5G) offers 69.0 mA/cm² above the band gap of 0.20 eV, of which a film 500 nm thick on a mirror, with no reflection at its front, absorbs 64.7. With only the radiative loss of a perfect absorber with that gap, the film's efficiency would be 1.3%.", "Without the coupling, by the same functional and shift, absorption would reach 1 per μm at 0.71 eV, which is 0.39 eV above its band gap of 0.32 eV; the spread between polarisations would be 0.22 eV; at 589 nm the absorption would be 65 per μm and the index 5.47; the film's efficiency would be 5.3%.", "Local fields would lower the index and the absorption most for light polarised perpendicular to its layers. The shift exceeds the unshifted direct gap with the coupling, so the strength of the absorption near the edge is uncertain. With the coupling the unshifted direct gap is under 0.15 eV. In this sum one k-point at so narrow a gap stands for its whole cell of the mesh, or is missed, so the absorption near the edge and the permittivity can be out several times over.", "The remaining notes are on the crystal's structure and ground state.", "The crystal lies 17 meV per atom above another structure of this formula, a measured one (COD 1537807) in space group Pnma, whose strongest bonds, judged by their lengths, form chains.", "In r²SCAN+rVV10, a gap as narrow as this crystal's is often half the real one, or less."], "on_the_method": {"known_error": "Our tests don't cover a spectrum that fails its checks."}}, "run_times": {"this_property": ["r²SCAN single point, 2 runs (5 atoms): 5 s (100 k-points) and 6 s (392 k-points) on 4 vCPUs (AMD EPYC).", "r²SCAN single point with band energies, 3 runs (5 atoms, 200 k-points): from 5 s (bands at 3 k-points) to 8 s (bands at 104 k-points) on 4 vCPUs (AMD EPYC), summing to 18 s.", "HSE06 single point with band energies, 3 runs (5 atoms, 121 k-points): from 12 s to 34 s (both of those: bands at 3 k-points) on 16 vCPUs, summing to 63 s.", "r²SCAN+SOC single point with band energies (5 atoms, 121 k-points, with a search for the band edges over many further k-points): 8 s on 16 vCPUs (AMD EPYC).", "r²SCAN+SOC ground state and band symmetries (5 atoms, 6×6×6 k-mesh): 16 s on 16 vCPUs (AMD EPYC).", "r²SCAN+SOC single point with independent-particle optics (5 atoms, 256 k-points, 16,384-point k-mesh for the optics, 50 empty bands): 12 min on 32 vCPUs (Intel Xeon).", "r²SCAN single point with independent-particle optics (5 atoms, 256 k-points, 16,384-point k-mesh for the optics, 25 empty bands): 71 s on 16 vCPUs (AMD EPYC).", "r²SCAN single point with independent-particle optics (5 atoms, 338 k-points, 25 empty bands): 35 min on 4 vCPUs (AMD EPYC).", "Together these used 9.3 vCPU-hours."]}}